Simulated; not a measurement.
{"formula": "La7Pt3", "space_group": "P6_3mc", "property": "Bader charges", "method": {"name": "r²SCAN, with Bader's analysis of the density", "program": "our DFT code", "known_error": "In our tests on over 100 crystals, our DFT code's and VASP's mean charges of an element differed by 0.01 e in the median, and by about 0.3 e at most, in perchlorates, where our DFT code's match a calculation with all the electrons."}, "notes": ["Sites are numbered by element in the order of the structure's list, and are given only where an element's atoms differ by 0.05 e or more.", "A Bader charge is not an oxidation state: in a salt it's usually smaller, and in an alloy it also counts how the atoms share the space.", "Our own script averages the atoms' charges, and gives any maximum of the density on a bond between two like atoms of a non-metal or metalloid to those atoms.", "Electrons between the atoms, as in an electride, count as an atom's unless the density has a maximum there.", "The values leave out spin–orbit coupling."], "structure": {"cell": {"a": 10.347, "c": 6.618}, "sites": [["La", "2b", "1/3", "2/3", 0], ["La", "6c", 0.1265, 0.8735, 0.2189], ["La", "6c", 0.4636, 0.5364, 0.5283], ["Pt", "6c", 0.1883, 0.8117, 0.769]], "relaxed_in": "r²SCAN", "starting_structure": "a calculated one from the Materials Project"}, "values": {"mean_charges_e": {"La": 0.9, "Pt": -2.1}, "charges_of_unlike_sites_e": {"La1": 0.92, "La2": 1.02, "La3": 0.78}, "mean_basin_volumes_Å3": {"La": 29.3, "Pt": 33.9}}, "ground_state": {"method": "r²SCAN", "program": "our DFT code", "energy_above_hull_meV_per_atom": 0, "magnetic_order": "none"}, "run_times": {"this_property": ["Our DFT code, r²SCAN single point with Bader charges (20 atoms, 200 k-points): 33 s on 16 vCPUs (AMD EPYC)."]}}